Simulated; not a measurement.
{"formula": "Cs2GeI4", "space_group": "I4/mmm", "property": "refractive index and optical absorption", "method": {"name": "r²SCAN+rVV10 by independent particles, moved to HSE06's gap, without excitons, local fields, phonons or spin–orbit coupling", "program": "dft", "known_error": "In our tests on 54 crystals with direct gaps over 1.2 eV, it missed the refractive index measured below the gap by 3% on average, while Abbe numbers were about a quarter too high, and absorption near the edge was often only half the measured."}, "notes": ["If p, d or f levels of I form a band edge, spin–orbit coupling mixes them, which can shrink the spread between polarisations.", "The onsets share the error of HSE06's gap. In our tests on 31 oxides and halides of Zn, Cd, Ga, In, Ge, Sn or Sb, HSE06's gap was nearly always narrower than the measured one, by 0.55 eV on average.", "If this is a halide perovskite, its gap with the coupling is far too narrow: in our tests by 0.5 eV with germanium, and in static cubic cells by 1.1 to 2.1 with tin and 1.5 with lead.", "Coordinates of k are in the reciprocal axes of the conventional cell.", "The remaining notes are on the crystal's structure and ground state.", "With spin–orbit coupling a gap in r²SCAN+rVV10 is usually too narrow, so it needn't be nearer the real one than the gap without."], "caution": "Some of these results are doubtful; see the notes after them.", "values": {"refractive_index_at_long_wavelengths": 2.45, "electronic_permittivity": 6.01, "refractive_index_at_589_nm": 2.72, "refractive_index_at_589_nm_by_polarisation": {"across c": 2.95, "along c": 2.28}, "birefringence_at_long_wavelengths": 0.469, "birefringence_at_589_nm": 0.669, "abbe_number": null, "onset_of_direct_absorption_at_1_per_μm_eV": 1.35, "onset_above_band_gap_eV": 0.0, "onset_of_direct_absorption_at_10_per_μm_eV": 1.79, "direct_absorption_at_589_nm_per_μm": 14, "efficiency_of_an_ideal_solar_cell_0.5_μm_thick_by_direct_absorption_percent": 33.5}, "structure": {"cell": {"a": 5.828, "c": 18.968}, "sites": [["Cs", "4e", 0, 0, 0.3594], ["Ge", "2a", 0, 0, 0], ["I", "4c", 0, 0.5, 0], ["I", "4e", 0, 0, 0.1595]], "relaxed_in": "r²SCAN+rVV10", "starting_structure": "a calculated one from the Open Quantum Materials Database"}, "ground_state": {"method": "r²SCAN+rVV10", "program": "dft", "energy_above_hull_meV_per_atom": 14, "magnetic_order": "none"}, "notes_on_the_results": {"notes": ["Every transition is moved up by 0.31 eV, which makes the least direct gap 1.35 eV, as in HSE06. That is also its band gap.", "The transition across r²SCAN+rVV10's least direct gap, at the zone-boundary point k = (0.5, 0.5, 0), is allowed: its Kane energy 2|p|²/m is 4.49 eV, as a mean over polarisations (6.7 across c and 0.00 along c). Another strong transition lies only 0.05 eV higher, and isn't counted.", "Some polarisation reaches 1 per μm at 1.35 eV, and at 2.66 eV all of them do, a spread of 1.31 eV. By axis, it is first reached at 1.35 eV across c and 2.66 eV along c.", "Up to 8 eV, the mean ε₂, smoothed by 0.1 eV, has peaks of 6.8 at 2.5 eV, 4.0 at 3.5 eV, 5.2 at 4.7 eV and 4.5 at 7.5 eV.", "Light of 589 nm lies above the direct gap, so the index there is the real part of a complex one, which we haven't tested and which can change fast with the wavelength. The mean index doesn't rise from 656 nm to 486, where it is 2.68 and 1.82, so it has no Abbe number.", "Sunlight (AM1.5G) offers 34.7 mA/cm² above the band gap of 1.35 eV, of which a film 500 nm thick on a mirror, with no reflection at its front, absorbs 34.6. With only the radiative loss of a perfect absorber with that gap, a film's efficiency would be 33.5%.", "Spin–orbit coupling, which is left out, narrows the least direct gap by 0.15 eV, and may move the onsets by as much.", "The remaining notes are on the crystal's structure and ground state.", "At its size, the gap in r²SCAN+rVV10 is typically 20 to 40% too narrow, by our tests, and can be under half the real one."]}, "run_times": {"this_property": ["HSE06 single point with band energies (7 atoms, 75 k-points, bands at 3 k-points): 42 s on 16 vCPUs (Intel Xeon).", "r²SCAN+rVV10 single point with independent-particle optics (7 atoms, 75 k-points, 103 bands, k·p interpolation between the k-points): 78 s on 4 vCPUs (Intel Xeon).", "r²SCAN+rVV10 single point with independent-particle optics (7 atoms, 75 k-points, 1 k-point for the optics, 14 empty bands): 40 s on 4 vCPUs (Intel Xeon).", "Together these used 19 vCPU-minutes."]}}